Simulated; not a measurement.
{"formula": "Ba4InTaO8", "space_group": "Cmmm", "property": "Seebeck coefficient against doping and temperature", "of": {"carriers": "holes"}, "method": {"name": "Boltzmann equation at a constant relaxation time, on r²SCAN's bands with spin–orbit coupling", "program": "The DFT code and BoltzTraP2 26.3.1", "known_error": "In our only tests with gaps over 1 eV in r²SCAN, on three oxides and TiCoSb, whose gaps reach 2.2 eV, it fell short of all 14 measured coefficients, typically by a third."}, "notes": ["BoltzTraP2 interpolated the bands from 161 k-points that symmetry leaves distinct, and misses further points near the edges by about 1 meV.", "Each mass is that of one parabolic band with as many holes and the same conductivity or Seebeck coefficient.", "The values without an axis are for grains of all orientations side by side.", "While one sign of carrier conducts, the coefficient depends on how the relaxation time changes with energy, and not on its length. The second set of values has scattering in proportion to the density of states, which in doped crystals missed measurements by more, nearly always falling short, and sometimes had the wrong sign.", "Doping only moves the Fermi level in the static crystal's bands, which is crude at 10²¹ per cm³. Phonon drag and polarons are left out, and whether the crystal can be so doped or so heated isn't calculated.", "The remaining notes are on the crystal's structure and ground state.", "In a wide-gap oxide of Ti, V, Nb, Ta, Mo or W, the gap in r²SCAN is typically 0 to 15% below the measured edge of absorption, by our tests."], "caution": "Some of these results are doubtful; see the notes after them.", "structure": {"cell": {"a": 5.885, "b": 13.358, "c": 5.899}, "sites": [["Ba", "4i", 0, 0.3533, 0], ["Ba", "4j", 0, 0.1458, 0.5], ["In", "2a", 0, 0, 0], ["Ta", "2c", 0.5, 0, 0.5], ["O", "4i", 0, 0.1609, 0], ["O", "4j", 0, 0.3485, 0.5], ["O", "8o", 0.2612, 0, 0.2639]], "relaxed_in": "r²SCAN", "starting_structure": "a calculated one, made by putting other elements into a structure from the Materials Project or the Crystallography Open Database and relaxing it with the learned potential PET-OMat"}, "values": {"net_doping_per_cm3": [1e+18, 1e+19, 1e+20, 1e+21], "seebeck_coefficient_microvolt_per_K": {"300 K": [641, 445, 267, 145], "600 K": [799, 601, 405, 222], "900 K": [860, 662, 464, 270]}, "seebeck_coefficient_with_scattering_by_density_of_states_microvolt_per_K": {"300 K": [516, 320, 135, 11], "600 K": [664, 466, 271, 100], "900 K": [751, 553, 356, 172]}, "seebeck_coefficient_by_axis_microvolt_per_K": {"a": {"300 K": [669, 473, 292, 153], "600 K": [807, 609, 412, 225], "900 K": [858, 660, 462, 267]}, "b": {"300 K": [604, 408, 227, 104], "600 K": [764, 566, 371, 196], "900 K": [842, 644, 447, 258]}, "c": {"300 K": [631, 435, 260, 159], "600 K": [807, 609, 414, 234], "900 K": [873, 675, 477, 284]}}, "conductivity_over_relaxation_time_1e18_per_ohm_m_s": {"300 K": [0.012, 0.12, 1.1, 8.2], "600 K": [0.0065, 0.065, 0.64, 5.7], "900 K": [0.0047, 0.047, 0.47, 4.4]}, "conductivity_over_relaxation_time_by_axis_1e18_per_ohm_m_s": {"a": {"300 K": [0.016, 0.16, 1.5, 14], "600 K": [0.01, 0.1, 1.0, 9.4], "900 K": [0.0075, 0.075, 0.75, 7.1]}, "b": {"300 K": [0.0094, 0.093, 0.83, 4.8], "600 K": [0.0038, 0.038, 0.37, 3.0], "900 K": [0.0024, 0.024, 0.24, 2.2]}, "c": {"300 K": [0.0096, 0.095, 0.87, 6.3], "600 K": [0.0054, 0.054, 0.53, 4.8], "900 K": [0.0041, 0.041, 0.41, 3.9]}}, "fermi_level_below_the_valence_band_top_eV": {"300 K": [-0.12, -0.06, 0.01, 0.09], "600 K": [-0.33, -0.21, -0.09, 0.03], "900 K": [-0.58, -0.4, -0.22, -0.03]}, "conductivity_mass_in_electron_masses": {"300 K": [2.4, 2.5, 2.6, 3.4], "600 K": [4.3, 4.3, 4.4, 4.9], "900 K": [6.0, 6.0, 6.1, 6.4]}, "seebeck_mass_in_electron_masses": {"300 K": [3.1, 3.2, 3.6, 5.8], "600 K": [5.3, 5.3, 5.4, 5.8], "900 K": [5.7, 5.7, 5.7, 5.8]}, "highest_power_factor_over_relaxation_time_1e10_W_per_m_K2_s": {"300 K": 17, "600 K": 28, "900 K": 32}, "doping_at_that_power_factor_per_cm3": {"300 K": 1e+21, "600 K": 1e+21, "900 K": 1e+21}, "seebeck_coefficient_at_that_power_factor_microvolt_per_K": {"300 K": 145, "600 K": 222, "900 K": 270}, "gap_of_these_bands_eV": 3.9}, "ground_state": {"method": "r²SCAN", "program": "dft", "energy_above_hull_meV_per_atom": 0, "magnetic_order": "none"}, "notes_on_the_results": {"notes": ["The bands have a gap of 3.90 eV, against a gap of 3.90 eV without spin–orbit coupling.", "Within 0.3 eV of their top, the valence bands have maxima at the zone-boundary point k = (0, 1, 0.5) (one valley), at the zone-boundary point k = (0, 1, 0) (one valley, 0.07 eV lower), at Γ (one valley, 0.10 eV lower), at the zone-boundary point k = (0.5, 0.5, 0) (2 valleys, 0.10 eV lower) and further off at other points. Here k is in the reciprocal axes of the conventional cell. Valleys with a barrier of under 15 meV between them count as one.", "The highest power factor is sought among the dopings of 10¹⁷ to 10²¹ per cm³ that give the coefficient the carriers' own sign, and leave the Fermi level within 0.5 eV of the gap. At 300, 600 and 900 K it is still rising at one of those limits."]}, "run_times": {"this_property": ["r²SCAN+SOC single point with band energies, 3 runs (14 atoms, 36 k-points): from 12 s (bands at 42 k-points) to 30 s (bands at 126 k-points) on 16 vCPUs (AMD EPYC), summing to 55 s.", "BoltzTraP2, band interpolation and Boltzmann transport (14 atoms, 18 bands, 161 irreducible k-points): 8 s on 4 vCPUs (AMD EPYC).", "BoltzTraP2, band interpolation and search for valleys (14 atoms, 18 bands, 161 irreducible k-points): 3 s on 4 vCPUs (AMD EPYC).", "Together these used 15 vCPU-minutes."]}}